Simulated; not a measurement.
{"film": "amorphous SiOₓ with x = 1.5", "gas": "H₂O", "method": "Plane-wave PAW DFT in VASP 6.6.1, at Γ, in fixed periodic cells with one neutral molecule or atom of the gas. The learned potential PET-MAD-S 1.6, with D3, proposed the sites and paths, and chose the optimiser's steps. Any structure here was then relaxed on r²SCAN+rVV10's own forces, with a cutoff of 400 eV and VASP's standard PAW datasets for most non-metals. Those settings also gave the vibrations, and leave multiple bonds such as N₂'s about 1% too long. Energies are single points at those structures, with more accurate datasets and a cutoff of 600 eV, in r²SCAN+rVV10, rev-vdW-DF2, PBE0-D3(BJ) and r²SCAN. The last lacks long-range dispersion, and any of them may prefer another site or path than the first's. Spin is assumed to be absent. Energies have no zero-point or thermal term, unless they say so.", "cells": "The film is modelled by 5 periodic cells, with no surface, which were chosen from 12 for a low energy and a wide gap. Each was built from chosen groups, with no dangling bond, by Wooten, Winer and Weaire's bond switching on our own rough springs, at a chosen 2.2 g/cm³, so its chemistry is assumed, and a deposited film has more defects. The learned potential PET-MAD-S 1.6 then relaxed each, with or without a brief anneal, and kept whichever of 60 or more local disturbances lowered it, and r²SCAN+rVV10 relaxed it to zero stress. This case tried 5 of them, with their atoms relaxed again in VASP.", "check_against_measurements": "This case has no verdict of its own. r²SCAN+rVV10's medians, with zero-point energy, were compared with measurements by marks that were set beforehand. For He, Ne, H₂, O₂, Ar and N₂ in plain, melt-quenched amorphous SiO₂ they're 0.07 eV from silica glass's heats of solution on average, and five bind too strongly. That passes the mark of 0.1 eV, but is 64% of their mean size, so it shows little more than that they're small. SiO₂ of ordinary density that was built by bond switching does the same.", "known_errors": "These are in r²SCAN+rVV10, with percentages of the values' mean size. A case's cells scatter by 0.12 eV (33%) on average, as a standard deviation, so a median of five is itself rough. In cells of 22 films, nearly all of light elements, eight k-points, relaxing at the final settings, or single points in a second code (our DFT code) each moved the value by at most 0.006 eV (under 2%) on average, as did eight copies of the cell with one molecule, in the learned potential. A harder search from another seed found a site more than 0.05 eV lower in 1 of 30 cells, by 0.38 eV (57% of that one).", "film_alone": {"atoms_in_a_cell": {"Si": 44, "O": 66}, "density_g_per_cm3": 2.21, "median_gap_at_Γ_eV": {"r²SCAN+rVV10": 3.02, "rev-vdW-DF2": 2.71, "PBE0-D3(BJ)": 4.58, "r²SCAN": 3.06}}, "definitions": "A cell's energy of solution is that of moving one molecule or atom from the vacuum to the lowest site found in that cell, and is negative where it binds. The gas has to stay whole, with no new covalent bond, though it may bind to a metal's ion, and H₂O, NH₃, HF and H₂ to any cation. The potential relaxed it from dozens of starts in each cell, and r²SCAN+rVV10 from the lowest few of those. A real film also has rare sites that cells so small lack, which could hold the first of a gas more tightly. The gas's vibrations are harmonic, with the film held. One whose force constant is negative or under 0.05 eV/Å² is listed as soft, and is raised to that wherever it's used. The film's strain energy is that of its atoms as they stand, with the gas taken away, minus the relaxed film's. Two of the film's atoms count as bonded up to 0.33 Å beyond their covalent radii's sum, but not a metal to a metal, Si or Ge, nor two cations that only share an edge. A bond is listed as broken or made only if their distance also changes by more than 0.5 Å.", "cells_with_a_value": 5, "free_gas_in_r²SCAN+rVV10": {"bonds_Å": [0.964, 0.965], "wavenumbers_per_cm": [1610, 3790, 3910]}, "median_energy_of_solution_eV": {"r²SCAN+rVV10": -0.65, "rev-vdW-DF2": -0.57, "PBE0-D3(BJ)": -0.57, "r²SCAN": -0.46}, "methods_with_dispersion_agree": {"on_the_sign": true, "spread_eV": 0.08, "as_a_percent_of_r²SCAN+rVV10's": 12}, "r²SCAN+rVV10's_median_with_the_gas's_zero-point_energy_eV": -0.56, "by_cell": {"cell 1": {"energy_above_the_free_gas_eV": {"r²SCAN+rVV10": -0.64, "rev-vdW-DF2": -0.59, "PBE0-D3(BJ)": -0.57, "r²SCAN": -0.46}, "r²SCAN+rVV10": {"zero-point_energy_above_the_free_gas's_eV": 0.08, "gas's_wavenumbers_per_cm": [80, 120, 190, 300, 390, 510, 1570, 3680, 3820], "gas's_bonds_Å": [0.968, 0.971], "nearest_contacts_Å": "H···O 1.92, H···O 2.22, H···Si 2.87, H···Si 2.88, O···Si 2.90, H···O 2.95", "gas's_Bader_charge": 0.0, "from_its_centre_to_the_untouched_film's_nearest_atom_Å": 2.77, "film's_largest_move_Å": "O 0.05", "film's_strain_energy_eV": 0.04, "film's_bonds_changed": "none", "gas's_atoms_from_its_centre_Å": "O -0.03 0.04 -0.04; H -0.42 -0.71 0.44; H 0.91 0.09 0.21", "film's_atoms_within_4_Å_of_that_centre": "O -2.07 -1.75 -0.61; O 2.73 0.67 0.10; Si -1.79 -1.04 -2.07; Si -1.62 1.27 -2.13; O -2.20 2.00 -0.78; O -0.46 -1.73 -2.72; Si 0.58 1.89 -2.68; O 1.60 -2.35 2.11; O 3.08 -1.89 -0.03; O 2.08 2.27 1.99; Si 3.58 -0.49 -0.66; Si 2.97 2.17 0.66; O 3.18 -0.40 -2.21; Si 2.09 0.14 -3.32"}}, "cell 2": {"energy_above_the_free_gas_eV": {"r²SCAN+rVV10": -0.67, "rev-vdW-DF2": -0.58, "PBE0-D3(BJ)": -0.59, "r²SCAN": -0.47}, "r²SCAN+rVV10": {"zero-point_energy_above_the_free_gas's_eV": 0.09, "gas's_wavenumbers_per_cm": [100, 130, 230, 350, 390, 580, 1550, 3630, 3810], "gas's_bonds_Å": [0.968, 0.974], "nearest_contacts_Å": "H···O 1.88, H···O 2.35, O···Si 2.66, H···Si 2.72, O···Si 2.88, O···O 2.96", "gas's_Bader_charge": 0.01, "from_its_centre_to_the_untouched_film's_nearest_atom_Å": 2.69, "film's_largest_move_Å": "O 0.06", "film's_strain_energy_eV": 0.06, "film's_bonds_changed": "none", "gas's_atoms_from_its_centre_Å": "O 0.03 -0.04 0.04; H 0.24 0.22 -0.87; H -0.76 0.45 0.31", "film's_atoms_within_4_Å_of_that_centre": "Si 1.97 0.32 1.83; O -2.38 0.34 1.27; O 2.36 -0.70 -1.33; Si 2.63 -1.28 0.21; O 0.76 -0.08 2.90; O 0.71 3.03 0.32; Si -2.65 -1.32 1.15; Si 2.05 2.49 1.08; O 0.37 -3.11 1.49; O -3.12 -1.73 -0.38; Si -1.15 -2.87 2.01; O 1.43 2.76 -2.20; Si 1.77 -3.38 0.73; Si 0.58 3.68 -1.16; Si -3.03 1.79 1.73; O -1.99 2.23 -2.65; O -2.68 2.90 0.62"}}, "cell 3": {"energy_above_the_free_gas_eV": {"r²SCAN+rVV10": -0.65, "rev-vdW-DF2": -0.53, "PBE0-D3(BJ)": -0.55, "r²SCAN": -0.45}, "r²SCAN+rVV10": {"zero-point_energy_above_the_free_gas's_eV": 0.1, "gas's_wavenumbers_per_cm": [110, 120, 210, 340, 520, 580, 1620, 3680, 3760], "gas's_bonds_Å": [0.971, 0.972], "nearest_contacts_Å": "H···O 1.98, H···O 2.16, H···O 2.44, H···O 2.67, H···O 2.71, H···Si 2.72", "gas's_Bader_charge": 0.0, "from_its_centre_to_the_untouched_film's_nearest_atom_Å": 2.61, "film's_largest_move_Å": "O 0.16", "film's_strain_energy_eV": 0.09, "film's_bonds_changed": "none", "gas's_atoms_from_its_centre_Å": "O 0.05 0.02 -0.04; H 0.15 -0.53 0.76; H -0.90 0.20 -0.10", "film's_atoms_within_4_Å_of_that_centre": "O -1.02 0.36 -2.53; O 0.29 -0.91 2.69; O 2.11 0.94 1.82; O -2.43 1.56 0.60; Si -0.67 -1.22 -2.63; O -1.72 -1.90 -1.59; O 2.91 1.31 -0.72; Si 2.47 2.06 0.66; Si 1.24 0.39 3.08; Si 1.55 -1.81 -2.34; Si -1.53 2.96 0.76; O 2.00 -2.64 -1.01; Si 0.65 3.48 0.12; O 2.50 -0.52 -2.53; Si 2.86 1.03 -2.31; Si -1.43 1.83 -3.11; O 0.30 1.60 3.61"}}, "cell 4": {"energy_above_the_free_gas_eV": {"r²SCAN+rVV10": -0.67, "rev-vdW-DF2": -0.57, "PBE0-D3(BJ)": -0.57, "r²SCAN": -0.46}, "r²SCAN+rVV10": {"zero-point_energy_above_the_free_gas's_eV": 0.07, "gas's_wavenumbers_per_cm": [70, 100, 170, 290, 360, 430, 1610, 3690, 3800], "gas's_bonds_Å": [0.969, 0.972], "nearest_contacts_Å": "H···O 2.07, H···O 2.27, H···O 2.62, H···O 2.63, H···O 2.75, H···Si 2.87", "gas's_Bader_charge": -0.01, "from_its_centre_to_the_untouched_film's_nearest_atom_Å": 2.79, "film's_largest_move_Å": "O 0.11", "film's_strain_energy_eV": 0.04, "film's_bonds_changed": "none", "gas's_atoms_from_its_centre_Å": "O -0.01 0.03 -0.06; H 0.41 0.44 0.71; H -0.31 -0.85 0.25", "film's_atoms_within_4_Å_of_that_centre": "O -0.29 2.48 1.39; O -0.93 -2.53 1.28; O -2.86 -1.05 -0.37; Si -2.07 1.98 -1.28; Si -0.39 3.11 -0.14; O 2.59 1.80 -0.28; O 0.28 -3.15 -0.86; O -1.65 1.16 -2.63; O 0.94 0.74 -3.13; Si -3.35 0.48 -0.04; O 2.63 -2.28 0.04; O -2.30 -0.73 2.68; Si -0.97 -3.64 0.07; Si 1.87 3.19 -0.75; Si 3.66 0.64 -0.76; Si -1.73 -2.23 2.66; Si -0.58 0.79 -3.79; Si 1.89 -3.29 -0.99; Si -3.21 0.56 2.27; Si -0.99 2.59 2.87; Si 3.74 -1.25 0.65"}}, "cell 5": {"energy_above_the_free_gas_eV": {"r²SCAN+rVV10": -0.65, "rev-vdW-DF2": -0.53, "PBE0-D3(BJ)": -0.54, "r²SCAN": -0.44}, "r²SCAN+rVV10": {"zero-point_energy_above_the_free_gas's_eV": 0.09, "gas's_wavenumbers_per_cm": [100, 120, 200, 320, 450, 500, 1590, 3690, 3780], "gas's_bonds_Å": [0.97, 0.97], "nearest_contacts_Å": "H···O 2.02, H···O 2.07, H···O 2.58, H···O 2.69, H···O 2.70, H···O 2.70", "gas's_Bader_charge": 0.0, "from_its_centre_to_the_untouched_film's_nearest_atom_Å": 2.78, "film's_largest_move_Å": "O 0.11", "film's_strain_energy_eV": 0.06, "film's_bonds_changed": "none", "gas's_atoms_from_its_centre_Å": "O -0.01 -0.06 0.02; H -0.04 0.27 -0.89; H 0.25 0.70 0.56", "film's_atoms_within_4_Å_of_that_centre": "O 0.20 1.33 2.49; O -2.24 -1.21 -1.45; O -0.36 0.89 -2.84; O -1.83 2.15 1.04; Si -3.00 -0.81 -0.07; O 1.23 -2.89 -0.77; O 1.29 -1.13 -2.77; O 0.80 -1.25 2.91; O 0.93 3.22 -0.12; Si -2.25 -1.68 1.95; Si -0.10 -2.50 2.34; Si -3.12 1.51 0.26; Si 2.17 -2.06 -1.79; O 3.18 -1.11 -0.98; Si -1.21 2.19 2.55; Si 1.00 0.26 3.46; Si 0.10 -0.47 -3.62; Si 0.79 -3.72 0.54; O -2.38 -0.44 3.03; Si -0.82 2.47 -2.98; O 3.82 0.51 1.02"}}}, "run_times": ["r²SCAN+rVV10 relaxation and vibrations of the free gas, in VASP (3 atoms): 507 s on 16 vCPUs (Intel Xeon).", "single points in r²SCAN+rVV10, then rev-vdW-DF2, then r²SCAN, then PBE0-D3(BJ), in VASP, 16 runs (3 to 113 atoms): 158 to 2,349 s each on 16 vCPUs (AMD EPYC, Intel Xeon).", "r²SCAN+rVV10 relaxation of the film alone, in VASP, 8 runs (110 atoms): 192 to 427 s each on 16 vCPUs (AMD EPYC, Intel Xeon).", "the search for sites and paths with the learned potential PET-MAD-S 1.6, 5 runs (113 atoms): 3,063 to 6,453 s each on 16 vCPUs (AMD EPYC).", "r²SCAN+rVV10 relaxation of the gas at a site, in VASP, 20 runs (113 atoms): 166 to 497 s each on 16 vCPUs (AMD EPYC, Intel Xeon).", "r²SCAN+rVV10 search for the saddle at a top, in VASP, 27 runs (113 atoms): 379 to 2,249 s each on 16 vCPUs (AMD EPYC, Intel Xeon).", "r²SCAN+rVV10 relaxations from both sides of the highest top, in VASP, 5 runs (113 atoms): 1,289 to 2,209 s each on 16 vCPUs (AMD EPYC, Intel Xeon).", "single points in r²SCAN+rVV10, in VASP, 10 runs (110 atoms): 294 to 512 s each on 16 vCPUs (AMD EPYC, Intel Xeon).", "r²SCAN+rVV10 vibrations of the gas in the held film, in VASP, 10 runs (113 atoms): 937 to 1,539 s each on 16 vCPUs (AMD EPYC, Intel Xeon)."]}